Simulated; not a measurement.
{"series": "on several surfaces: Hf(MeCp)₂Me(OMe) binds at X–H and loses OMe as MeOH", "what_changes": "the surface", "about": "These values are gathered from the members' own records, and the series may have further members that aren't given here. A pair of members is compared in the methods that have both. The methods disagree on it if two put it in opposite orders, each by more than any stated margin, and it's otherwise too close to tell if one is within that margin. Signs are counted likewise. A percentage is null where the mean size is within the margin. Agreement between methods doesn't show that they're right.", "quantities": [{"quantity": "the barrier from the lowest earlier minimum on the surface to the saddle, in eV", "methods_and_checks": ["Plane-wave PAW DFT on slabs in the DFT code, with no zero-point terms. A learned potential proposed the structures, r²SCAN+rVV10 converged them, and any other method is a single point on those. This sort of step missed our check against measurements. Against 4 measured apparent activation energies, of silanes with silica's OH and of water with Al–CH₃, with zero-point terms added, r²SCAN+rVV10 was off by 0.27 eV on average (31% of their mean size), and too low in 2. On the same structures the error was 0.26 eV (30%) in HSE06-D3(BJ), 0.28 eV (33%) in rev-vdW-DF2, 0.48 eV (56%) in RPBE. Of 5 differences over 0.3 eV between those cases, r²SCAN+rVV10 had the right sign in 3, and was off by 0.45 eV (55%) on average. One reference was measured in supercritical CO₂, and one is our slope through two measured rates. No barrier of a metal precursor, or on a nitride, was checked. As a rough test of energies, one molecule's ligand exchanges in r²SCAN+rVV10 released this share of a whole cycle's measured heat, which includes the film's condensation: 72% for Al₂O₃. RPBE has no dispersion term, so can put a state that dispersion binds, as it does a large adsorbed molecule, far too high. The methods' agreement is therefore also counted without it."], "members": [{"member": "hydroxylated monoclinic HfO₂(-111), with 2.3 terminal OH and 2.3 bridging OH per nm²", "note": "Its own record lists a doubt.", "HSE06-D3(BJ)": 0.66, "rev-vdW-DF2": 0.49, "RPBE": 0.46, "ωB97M-V": 0.65}, {"member": "α-cristobalite SiO₂(101) with 4.9 single silanols per nm²", "r²SCAN+rVV10": 0.37, "HSE06-D3(BJ)": 0.45, "rev-vdW-DF2": 0.39, "RPBE": 0.71, "ωB97M-V": 0.45}]}, {"quantity": "the largest rise on the whole way from the reactants to the products, any desorption included, in eV", "methods_and_checks": ["Plane-wave PAW DFT on slabs in the DFT code, with no zero-point terms. A learned potential proposed the structures, r²SCAN+rVV10 converged them, and any other method is a single point on those. This sort of step missed our check against measurements. Against 4 measured apparent activation energies, of silanes with silica's OH and of water with Al–CH₃, with zero-point terms added, r²SCAN+rVV10 was off by 0.27 eV on average (31% of their mean size), and too low in 2. On the same structures the error was 0.26 eV (30%) in HSE06-D3(BJ), 0.28 eV (33%) in rev-vdW-DF2, 0.48 eV (56%) in RPBE. Of 5 differences over 0.3 eV between those cases, r²SCAN+rVV10 had the right sign in 3, and was off by 0.45 eV (55%) on average. One reference was measured in supercritical CO₂, and one is our slope through two measured rates. No barrier of a metal precursor, or on a nitride, was checked. As a rough test of energies, one molecule's ligand exchanges in r²SCAN+rVV10 released this share of a whole cycle's measured heat, which includes the film's condensation: 72% for Al₂O₃. RPBE has no dispersion term, so can put a state that dispersion binds, as it does a large adsorbed molecule, far too high. The methods' agreement is therefore also counted without it."], "members": [{"member": "hydroxylated monoclinic HfO₂(-111), with 2.3 terminal OH and 2.3 bridging OH per nm²", "note": "Its own record lists a doubt.", "HSE06-D3(BJ)": 0.66, "rev-vdW-DF2": 0.49, "RPBE": 1.8, "ωB97M-V": 0.65}, {"member": "α-cristobalite SiO₂(101) with 4.9 single silanols per nm²", "r²SCAN+rVV10": 0.71, "HSE06-D3(BJ)": 0.7, "rev-vdW-DF2": 0.69, "RPBE": 1.01, "ωB97M-V": 0.69}]}, {"quantity": "the saddle's energy from the gas, in eV", "methods_and_checks": ["Plane-wave PAW DFT on slabs in the DFT code, with no zero-point terms. A learned potential proposed the structures, r²SCAN+rVV10 converged them, and any other method is a single point on those. This sort of step missed our check against measurements. Against 4 measured apparent activation energies, of silanes with silica's OH and of water with Al–CH₃, with zero-point terms added, r²SCAN+rVV10 was off by 0.27 eV on average (31% of their mean size), and too low in 2. On the same structures the error was 0.26 eV (30%) in HSE06-D3(BJ), 0.28 eV (33%) in rev-vdW-DF2, 0.48 eV (56%) in RPBE. Of 5 differences over 0.3 eV between those cases, r²SCAN+rVV10 had the right sign in 3, and was off by 0.45 eV (55%) on average. One reference was measured in supercritical CO₂, and one is our slope through two measured rates. No barrier of a metal precursor, or on a nitride, was checked. As a rough test of energies, one molecule's ligand exchanges in r²SCAN+rVV10 released this share of a whole cycle's measured heat, which includes the film's condensation: 72% for Al₂O₃. RPBE has no dispersion term, so can put a state that dispersion binds, as it does a large adsorbed molecule, far too high. The methods' agreement is therefore also counted without it."], "members": [{"member": "hydroxylated monoclinic HfO₂(-111), with 2.3 terminal OH and 2.3 bridging OH per nm²", "note": "Its own record lists a doubt.", "r²SCAN+rVV10": -0.98, "HSE06-D3(BJ)": -1.19, "rev-vdW-DF2": -0.59, "RPBE": 1.8, "ωB97M-V": -1.03}, {"member": "α-cristobalite SiO₂(101) with 4.9 single silanols per nm²", "r²SCAN+rVV10": -0.74, "HSE06-D3(BJ)": -0.77, "rev-vdW-DF2": -0.59, "RPBE": 1.01, "ωB97M-V": -0.73}], "agreement": {"margin": 0.03, "all methods but RPBE": {"on_each_member's_sign": {"agree": 2, "disagree": 0}, "on_each_pair's_order": {"agree": 0, "disagree": 0, "too_close_to_tell": 1}}, "all methods": {"on_each_member's_sign": {"agree": 0, "disagree": 2}, "on_each_pair's_order": {"agree": 0, "disagree": 1}}, "HSE06-D3(BJ) against r²SCAN+rVV10": {"on_each_member's_sign": {"agree": 2, "disagree": 0}, "on_each_pair's_order": {"agree": 1, "disagree": 0}, "mean_difference": -0.12, "mean_absolute_difference_as_percent_of_the_mean_size": 14.0, "mean_absolute_difference_in_changes_between_members_as_percent_of_their_mean_size": 75.0}, "rev-vdW-DF2 against r²SCAN+rVV10": {"on_each_member's_sign": {"agree": 2, "disagree": 0}, "on_each_pair's_order": {"agree": 0, "disagree": 0, "too_close_to_tell": 1}, "mean_difference": 0.27, "mean_absolute_difference_as_percent_of_the_mean_size": 31.4, "mean_absolute_difference_in_changes_between_members_as_percent_of_their_mean_size": 100.0}, "ωB97M-V against r²SCAN+rVV10": {"on_each_member's_sign": {"agree": 2, "disagree": 0}, "on_each_pair's_order": {"agree": 1, "disagree": 0}, "mean_difference": -0.02, "mean_absolute_difference_as_percent_of_the_mean_size": 3.5, "mean_absolute_difference_in_changes_between_members_as_percent_of_their_mean_size": 25.0}, "RPBE against r²SCAN+rVV10": {"on_each_member's_sign": {"agree": 0, "disagree": 2}, "on_each_pair's_order": {"agree": 0, "disagree": 1}, "mean_difference": 2.27, "mean_absolute_difference_as_percent_of_the_mean_size": 263.4, "mean_absolute_difference_in_changes_between_members_as_percent_of_their_mean_size": 429.2}}}, {"quantity": "the adsorption energy, in eV", "methods_and_checks": ["Plane-wave PAW DFT on slabs in the DFT code, with no zero-point terms. A learned potential proposed the structures, r²SCAN+rVV10 converged them, and any other method is a single point on those. This sort of step missed our check against measurements. Against 4 measured apparent activation energies, of silanes with silica's OH and of water with Al–CH₃, with zero-point terms added, r²SCAN+rVV10 was off by 0.27 eV on average (31% of their mean size), and too low in 2. On the same structures the error was 0.26 eV (30%) in HSE06-D3(BJ), 0.28 eV (33%) in rev-vdW-DF2, 0.48 eV (56%) in RPBE. Of 5 differences over 0.3 eV between those cases, r²SCAN+rVV10 had the right sign in 3, and was off by 0.45 eV (55%) on average. One reference was measured in supercritical CO₂, and one is our slope through two measured rates. No barrier of a metal precursor, or on a nitride, was checked. As a rough test of energies, one molecule's ligand exchanges in r²SCAN+rVV10 released this share of a whole cycle's measured heat, which includes the film's condensation: 72% for Al₂O₃. RPBE has no dispersion term, so can put a state that dispersion binds, as it does a large adsorbed molecule, far too high. The methods' agreement is therefore also counted without it."], "members": [{"member": "hydroxylated monoclinic HfO₂(-111), with 2.3 terminal OH and 2.3 bridging OH per nm²", "note": "Its own record lists a doubt.", "HSE06-D3(BJ)": -1.85, "rev-vdW-DF2": -1.08, "RPBE": 1.46, "ωB97M-V": -1.68}, {"member": "α-cristobalite SiO₂(101) with 4.9 single silanols per nm²", "r²SCAN+rVV10": -1.11, "HSE06-D3(BJ)": -1.21, "rev-vdW-DF2": -0.98, "RPBE": 0.3, "ωB97M-V": -1.18}]}, {"quantity": "the reaction energy, in eV", "methods_and_checks": ["Plane-wave PAW DFT on slabs in the DFT code, with no zero-point terms. A learned potential proposed the structures, r²SCAN+rVV10 converged them, and any other method is a single point on those. This sort of step missed our check against measurements. Against 4 measured apparent activation energies, of silanes with silica's OH and of water with Al–CH₃, with zero-point terms added, r²SCAN+rVV10 was off by 0.27 eV on average (31% of their mean size), and too low in 2. On the same structures the error was 0.26 eV (30%) in HSE06-D3(BJ), 0.28 eV (33%) in rev-vdW-DF2, 0.48 eV (56%) in RPBE. Of 5 differences over 0.3 eV between those cases, r²SCAN+rVV10 had the right sign in 3, and was off by 0.45 eV (55%) on average. One reference was measured in supercritical CO₂, and one is our slope through two measured rates. No barrier of a metal precursor, or on a nitride, was checked. As a rough test of energies, one molecule's ligand exchanges in r²SCAN+rVV10 released this share of a whole cycle's measured heat, which includes the film's condensation: 72% for Al₂O₃. RPBE has no dispersion term, so can put a state that dispersion binds, as it does a large adsorbed molecule, far too high. The methods' agreement is therefore also counted without it."], "members": [{"member": "hydroxylated monoclinic HfO₂(-111), with 2.3 terminal OH and 2.3 bridging OH per nm²", "note": "Its own record lists a doubt.", "r²SCAN+rVV10": -1.01, "HSE06-D3(BJ)": -1.32, "rev-vdW-DF2": -0.68, "RPBE": 0.9, "ωB97M-V": -1.16}, {"member": "α-cristobalite SiO₂(101) with 4.9 single silanols per nm²", "r²SCAN+rVV10": -0.83, "HSE06-D3(BJ)": -1.01, "rev-vdW-DF2": -0.7, "RPBE": 0.15, "ωB97M-V": -0.94}], "agreement": {"margin": 0.03, "all methods but RPBE": {"on_each_member's_sign": {"agree": 2, "disagree": 0}, "on_each_pair's_order": {"agree": 0, "disagree": 0, "too_close_to_tell": 1}}, "all methods": {"on_each_member's_sign": {"agree": 0, "disagree": 2}, "on_each_pair's_order": {"agree": 0, "disagree": 1}}, "HSE06-D3(BJ) against r²SCAN+rVV10": {"on_each_member's_sign": {"agree": 2, "disagree": 0}, "on_each_pair's_order": {"agree": 1, "disagree": 0}, "mean_difference": -0.245, "mean_absolute_difference_as_percent_of_the_mean_size": 26.6, "mean_absolute_difference_in_changes_between_members_as_percent_of_their_mean_size": 72.2}, "rev-vdW-DF2 against r²SCAN+rVV10": {"on_each_member's_sign": {"agree": 2, "disagree": 0}, "on_each_pair's_order": {"agree": 0, "disagree": 0, "too_close_to_tell": 1}, "mean_difference": 0.23, "mean_absolute_difference_as_percent_of_the_mean_size": 25.0, "mean_absolute_difference_in_changes_between_members_as_percent_of_their_mean_size": 111.1}, "ωB97M-V against r²SCAN+rVV10": {"on_each_member's_sign": {"agree": 2, "disagree": 0}, "on_each_pair's_order": {"agree": 1, "disagree": 0}, "mean_difference": -0.13, "mean_absolute_difference_as_percent_of_the_mean_size": 14.1, "mean_absolute_difference_in_changes_between_members_as_percent_of_their_mean_size": 22.2}, "RPBE against r²SCAN+rVV10": {"on_each_member's_sign": {"agree": 0, "disagree": 2}, "on_each_pair's_order": {"agree": 0, "disagree": 1}, "mean_difference": 1.45, "mean_absolute_difference_as_percent_of_the_mean_size": 157.1, "mean_absolute_difference_in_changes_between_members_as_percent_of_their_mean_size": 516.7}}}]}